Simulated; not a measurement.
{"film": "amorphous InGaZnO₄ (cooled at 270 K/ps)", "defect": "one added H", "series": "Added H atoms in amorphous InGaZnO₄ (cooled at 270 K/ps), from site to site", "method": "Plane-wave PAW DFT in our DFT code, at the one k-point (¼, ¼, ¼) and at the film's own fixed lattice. r²SCAN found the structures, with the middle of a smooth cutoff at 330 eV in the searches and then at 540 eV. HSE06, DD-PBE0 and HISS are single points at those structures, at 510 eV. DD-PBE0 has 1/ε∞ = 0.279 of exact exchange, by the film's calculated ε∞, and HISS is a double range-separated hybrid. An even number of electrons was relaxed without spin, and then tested for a lower magnetic state in r²SCAN, but in the hybrids only at saddles with a narrow gap. \"HSE06, relaxed\" is no single point, but has each structure converged again in HSE06. At each charge DFT relaxed starting structures about the site, and for a full shell that stayed there a learned potential proposed more. The lowest form at the site was taken, which needn't be the lowest in the cell. Where hops were searched, it then settled, step by step, into any lower minimum that it reaches with its electrons kept, either over less than 0.2 eV or, if that minimum is no hop away, by a way no higher than its lowest hop. Values are for the settled form unless they say otherwise. H was searched throughout one sphere, of radius 3.5 Å about an O, so its forms lie at different places. At +1 it's a hydroxyl. At −1 it was searched as H⁻ on metal, and separately as a hydroxyl beside two electrons that metals trap within 4.2 Å of the H, and a level takes the lower of those in each method unless it says otherwise. That second search mostly began by drawing two metals together as the O between them made way. It had no learned potential, hops or settling, so how fast its form arises is unknown, and charge 0 wasn't started from it. A formation energy has the Fermi level at the conduction edge, counts O from ½O₂ and H from ½H₂ at rest, and has Kumagai and Oba's correction for a charge's images. A level (q/q′) is the Fermi level at which those charges tie. Levels are counted from the same method's conduction edge in the perfect cell, with its atoms at rest, so a negative one is in the gap and a positive one in the band. That edge is at Γ, from a 2×2×2 mesh. Electrons that spread over more than a quarter of the atoms are the band's, and give no value. Atoms' shares and charges, lengths and harmonic wavenumbers are r²SCAN's. A free energy adds the ideal gas and three modes for each atom that comes or goes, and no other change in the film's vibrations or edges. To see whether the glass itself had relaxed, each full shell's form was undone, with any missing O put back in the best of up to 25 holes. A form one hop away wasn't, and may include such a gain. It's the end of one of the lowest few hops, and others may end lower. In, Ga and Zn count as bonded to O within 2.65, 2.35 and 2.5 Å, and to H within 2.45, 2.2 and 2.25. A bond to O is broken or made if it passes that by 0.15 Å on both sides. Coordinates are in Å from the O, the vacant site, the H or the middle of two H.", "film's_making": "The film is modelled by 8 cubic, periodic and stoichiometric cells of 168 atoms, with no surface and no hydrogen of their own. A learned potential cooled each from a melt, at 270 K/ps from 1,900 to 700 K, at no pressure. r²SCAN relaxed the cells to zero pressure, though a cube keeps a shear stress of about 1 GPa, and aged them: it put a vacancy (neutral, and +2) or a proton at each O, or a hydride beside each metal atom, relaxed, undid that and relaxed again, and kept any form that was over 0.04 eV lower with no O–O or metal–metal bond. A wider search can still find lower ones. A sputtered or ALD film isn't made so, and its structure may differ.", "known_errors": "At 34 sites r²SCAN's search was repeated with twice the effort and another seed. Of their 60 forms, 49 kept their energy within 0.05 eV. Seven came out lower, by up to 0.4 eV (about 30% of r²SCAN's gap), and four higher, by up to 0.75. Forms in five compositions were relaxed again in cells eight times as large, in r²SCAN at the lower cutoff and with no new search. Some bare vacancies then gave their electrons to the band, and fell by 0.4 to 1.5 eV (30% of r²SCAN's gap or more), so the small cell can hold forms that a film wouldn't. They were all three neutral ones whose filled level lay within 0.3 eV of the conduction edge, three of 13 from there to 0.7, and seven of nine at +1 within 0.6, but none of 13 deeper forms. With electrons kept at the defect, 39 levels moved by 0.05 eV (root mean square; 4% of that gap), and 81 formation energies by 0.06, but 20 others, in which more than five atoms move over 0.5 Å, by 0.18 (15%). At the same structures, 16 r²SCAN levels differed in VASP by 0.04 eV, and 40 formation energies by 0.07 (root mean squares; 3 and 5% of the gap). From each method's conduction edge, 29 levels lay on average 0.57 eV higher in r²SCAN than in the RPA with G₀W₀'s edge, and 0.40 higher in HSE06 (19 and 14% of G₀W₀'s gap). DD-PBE0's and HISS's differed from the RPA's by 2 and 5% of it (root mean squares), though their gaps are 17% wider. Those tests were made before the hydroxyl was searched at −1. With about twice the starts its energy stayed within 0.05 eV at 17 of 24 sites, fell at six, by up to 0.3 eV (about 25% of r²SCAN's gap), and rose at one, by 0.4. A site then also starts from the whole cell's other minima, which lowered about one in eight, by a median of 0.3 eV and up to 1.2. Others may be missed by as much. In cells eight times as large, 20 forms with two electrons trapped beside one H were relaxed again too. Five of the nine whose filled level lay over r²SCAN's conduction edge or within 0.3 eV of it gave them to the band, but none of 11 deeper ones. With their electrons kept, their levels moved by 0.05 eV (root mean square; 3% of r²SCAN's gap). With the hydroxyl, 13 r²SCAN levels differed in VASP by 0.02 eV (2% of the gap), and 11 lay on average 0.57 eV over the RPA's, HSE06's 0.36 over, DD-PBE0's 0.04 under and HISS's 0.06 over (19, 12, 1 and 2% of G₀W₀'s gap). The correction for images puts its whole charge at the H, which by a model of two point charges lowers its level by about 0.02 eV.", "lab_check": "We found no measured thermodynamic level or formation energy of this defect in an amorphous film, so those and their trends with composition are unchecked. r²SCAN and HSE06 make H a shallow donor in crystalline ZnO, In₂O₃ and β-Ga₂O₃, as H or muonium is observed to be, while DD-PBE0 and HISS put its (+1/−1) level 0.3 eV under β-Ga₂O₃'s conduction edge. In dense amorphous InGaZnO₄ each method makes the lowest H⁺ stabler than the lowest H⁻ up to the conduction edge, in all eight cells, and in HSE06 no neutral atom was stable at any of 58 sites, as measured carriers and muons imply. A hydroxyl beside two trapped electrons, which was searched after that check, is stabler than the cell's lowest H⁺ at the edge in one of them in DD-PBE0 and HISS, and in none in r²SCAN or HSE06. With no bar set, H⁻'s filled level there (at the 50 or so sites where it stood out from the valence band) was on average 27% shallower in HSE06 than a measured state that grows with H but may be OH's, and 3 to 6% deeper in HISS and DD-PBE0. Five of hydrogen's harmonic wavenumbers in crystalline ZnO and In₂O₃ were 5.3% from measured ones in r²SCAN (root mean square, with the stretches' anharmonicity taken out), which just misses our bar of 5%. HSE06's gap of amorphous InGaZnO₄ is 21% under measured ones, and DD-PBE0's and HISS's are 8 to 9% over.", "cell": {"atoms": "In24 Ga24 Zn24 O96", "side_Å": 13.01, "film's_density_g/cm³": 5.75}, "site": "cell 3, site 167, an O that was chosen at random, apart from its cell's others", "cell's_gap_eV": {"r²SCAN": 1.24, "HSE06": 2.32, "DD-PBE0": 3.29, "HISS": 3.19, "HSE06, relaxed": 2.4}, "calculated_static_permittivity_in_the_correction": 12.3, "charges": [{"charge": "+1", "starting_structures": "54, of which 7 went to another place or bonding", "hydrogen_is": "a hydroxyl", "hydrogen": [{"nearest_O_Å": 1.017, "next_O_Å": 1.56, "between_those_O_Å": 2.57, "nearest_O's_metals": "Ga at 1.89 Å (4 O), Zn at 2.00 Å (4 O), In at 2.48 Å (6 O)", "Bader_charge_e": 0.63}], "from_the_chosen_site_Å": 2.9, "film's_change": {"furthest_move": "In by 0.68 Å", "move_over_0.5_Å": "1 In and 1 Zn", "bonds_broken": "1 In–O and 1 Zn–O", "bonds_made": "1 Zn–O"}, "atoms_within_3.5_Å_xyz": "H 0.00 0.00 0.00; O -0.26 -0.81 0.55; O 0.27 1.24 -0.91; Zn -1.01 -1.92 -0.93; In 2.30 0.76 -0.82; Ga 0.86 -1.65 1.82; O 2.34 -1.28 -0.82; O -1.53 -0.65 -2.24; In -1.47 0.31 2.40; O -0.61 2.14 1.85; In -1.39 2.56 -0.15; O -2.84 0.94 0.66; O 2.57 1.44 1.15; In -0.47 1.31 -2.86; O 0.31 -0.51 3.19; Zn 1.19 2.73 1.84", "H's_wavenumbers_cm⁻¹": [2689, 1185, 1099], "formation_energy_eV": {"r²SCAN": -0.84, "HSE06": -0.67, "DD-PBE0": -0.25, "HISS": -0.29, "HSE06, relaxed": -0.64}, "of_which_the_images'_correction_in_r²SCAN_eV": 0.12, "a_lower_form_one_hop_away": {"hop": "the proton moves to another O", "barrier_in_r²SCAN_eV": 0.73, "formation_energy_eV": {"r²SCAN": -1.54, "HSE06": -1.42, "DD-PBE0": -1.01, "HISS": -1.14, "HSE06, relaxed": -1.39}, "notes": ["This site's list of hops leaves it out, as its search keeps only one for each place and each highest saddle.", "As an exception, this one was undone too, in r²SCAN at the lower cutoff, which showed no gain of the film's own of over 0.05 eV."]}, "to_add_for_a_free_energy_eV": {"for its H, against 0.05 bar of H₂": {"100 °C": 0.43}}}, {"charge": "0", "searched_without": "any start from the hydroxyl beside trapped electrons, which with one electron may be a form too, and the lowest", "starting_structures": "2, of which 1 gave electrons to the conduction band", "hydrogen_is": "H on metal", "hydrogen": [{"nearest_O_Å": 2.302, "its_metals": "Zn at 1.83 Å (5 O), Ga at 2.04 Å (4 O)", "Bader_charge_e": -0.13}], "from_the_chosen_site_Å": 2.28, "film's_change": {"furthest_move": "O by 0.16 Å"}, "formation_energy_eV": {"r²SCAN": 2.16, "HSE06": 2.44, "DD-PBE0": 2.47, "HISS": 2.56}}, {"charge": "−1", "searched_as": "H⁻ on metal", "starting_structures": "45, of which 6 went to another place or bonding and 12 gave electrons to the conduction band", "hydrogen_is": "H on metal", "hydrogen": [{"nearest_O_Å": 2.413, "its_metals": "Ga at 1.59 Å (4 O)", "Bader_charge_e": -0.43}], "from_the_chosen_site_Å": 2.43, "film's_change": {"furthest_move": "O by 0.75 Å", "move_over_0.5_Å": "1 O"}, "atoms_within_3.5_Å_xyz": "H 0.00 0.00 0.00; Ga 1.23 0.56 0.83; Zn -1.68 1.11 -1.16; O -0.36 0.46 2.34; Zn 1.21 0.41 -2.11; O -0.60 -0.02 -2.39; O 2.47 0.24 -0.60; O 1.35 2.48 0.66; O 0.21 -2.76 -0.89; O -2.03 2.16 0.47; In -1.38 -1.92 -1.98; Ga -1.39 -1.07 2.54; O -2.96 -0.47 -0.77; O -1.33 -2.51 1.44; O 2.32 0.03 2.24; O -0.27 2.81 -1.66; Ga 0.43 -3.23 0.91", "H's_wavenumbers_cm⁻¹": [1759, 910, 486], "highest_filled_Kohn–Sham_level_with_over_8%_on_H,_where_near_or_over_the_valence_edge_eV": {"r²SCAN": -1.08, "HSE06": -2.0, "DD-PBE0": -2.95, "HISS": -2.8, "HSE06, relaxed": -2.04}, "formation_energy_eV": {"r²SCAN": 1.23, "HSE06": 1.11, "DD-PBE0": 0.71, "HISS": 0.86, "HSE06, relaxed": 1.07}, "of_which_the_images'_correction_in_r²SCAN_eV": 0.13, "to_add_for_a_free_energy_eV": {"for its H, against 0.05 bar of H₂": {"100 °C": 0.31, "250 °C": 0.43}}}, {"charge": "−1", "searched_as": "a hydroxyl beside two trapped electrons", "starting_structures": "96, of which 14 went to another place or bonding, 35 gave electrons to the conduction band and 9 trapped their charge elsewhere in the film", "hydrogen_is": "a hydroxyl", "hydrogen": [{"nearest_O_Å": 1.022, "next_O_Å": 1.55, "between_those_O_Å": 2.56, "nearest_O's_metals": "In at 2.12 Å (6 O), In at 2.30 Å (6 O), In at 2.41 Å (4 O)", "Bader_charge_e": 0.63}], "trapped_electrons": {"of_the_highest_filled_level": "In with 4 O has 39% (and gains 0.95 e)"}, "from_the_chosen_site_Å": 2.89, "film's_change": {"furthest_move": "In by 1.03 Å", "move_over_0.5_Å": "1 In and 4 O", "bonds_broken": "1 In–O and 1 Zn–O", "bonds_made": "1 In–O, 1 Ga–O and 1 Zn–O"}, "atoms_within_3.5_Å_xyz": "H 0.00 0.00 0.00; O 0.25 0.86 -0.49; O -0.38 -1.20 0.90; Zn -1.04 -2.32 -0.52; In -1.50 2.18 0.23; In 2.57 0.24 -0.64; O -1.59 -1.06 -1.86; In -0.50 0.88 -2.47; O -0.66 1.72 2.20; In -1.38 -0.21 2.57; O 1.99 -2.16 -0.04; Ga 0.96 -2.14 1.79; O 2.56 0.94 1.51; O -2.91 0.53 1.01; O -2.43 1.49 -1.56; Zn 1.16 2.21 2.19", "H's_wavenumbers_cm⁻¹": [2615, 1224, 1121], "trapped_electrons'_Kohn–Sham_level_eV": {"r²SCAN": 0.07, "HSE06": -0.34, "DD-PBE0": -1.14, "HISS": -0.65, "HSE06, relaxed": -0.66}, "formation_energy_eV": {"r²SCAN": 0.37, "HSE06": 0.27, "DD-PBE0": -0.08, "HISS": 0.25, "HSE06, relaxed": 0.22}, "of_which_the_images'_correction_in_r²SCAN_eV": 0.09, "to_add_for_a_free_energy_eV": {"for its H, against 0.05 bar of H₂": {"100 °C": 0.43}}, "relaxed_at_+1,_in_r²SCAN_at_the_lower_cutoff": {"over_the_form_given_at_+1_eV": 0.03, "film's_furthest_atom_from_its_first_place_Å": 0.67}}], "level_(+1/−1)_from_the_conduction_edge_eV": {"r²SCAN": 0.61, "HSE06": 0.47, "DD-PBE0": 0.09, "HISS": 0.27, "HSE06, relaxed": 0.43}, "that_level_with_each_form_at_−1_eV": {"searched as H⁻ on metal": {"r²SCAN": 1.04, "HSE06": 0.89, "DD-PBE0": 0.48, "HISS": 0.57, "HSE06, relaxed": 0.85}, "searched as a hydroxyl beside two trapped electrons": {"r²SCAN": 0.61, "HSE06": 0.47, "DD-PBE0": 0.09, "HISS": 0.27, "HSE06, relaxed": 0.43}}, "that_level_with_the_lower_forms_one_hop_away_eV": {"r²SCAN": 0.96, "HSE06": 0.84, "DD-PBE0": 0.47, "HISS": 0.7, "HSE06, relaxed": 0.8}, "stable_charge_at_the_conduction_edge,_before_any_hop": {"r²SCAN": "+1", "HSE06": "+1", "DD-PBE0": "+1", "HISS": "+1", "HSE06, relaxed": "+1"}, "those_methods_agree_on_it": true, "notes": ["At charge 0, relaxing in HSE06 led to another structure, with a move of 1.4 Å, so that has no value.", "In the second form at −1, in r²SCAN, the highest filled level lies over the conduction edge or within 0.3 eV of it, so in a larger cell the band may take its electrons."], "note_on_the_runs": "A run of rough relaxations has up to four, with the time of all and the steps of the longest.", "run_times": ["rough r²SCAN relaxations of a search, in our DFT code, 32 runs (168 to 169 atoms): 48 to 578 s each on 8 vCPUs (AMD EPYC).", "relaxations with a learned potential, and not DFT, 2 runs (169 atoms): 6 s each on one shared H100.", "r²SCAN relaxation and single point, in our DFT code, 7 runs (168 to 169 atoms): 239 to 711 s each on 8 vCPUs (AMD EPYC, Intel Xeon).", "single points in HSE06, DD-PBE0, HISS, with the search for lower states, in our DFT code, 4 runs (168 to 169 atoms): 41 to 84 s each on one H200.", "HSE06 relaxation and single point, in our DFT code, 4 runs (168 to 169 atoms): 22 to 54 s each on one H200.", "r²SCAN force constants by finite differences, in our DFT code, 3 runs (169 atoms): 303 to 1,005 s each on 8 vCPUs (AMD EPYC, Intel Xeon).", "the molecule H₂ in each method, in our DFT code (2 atoms): 52 s on one H200.", "rough r²SCAN relaxations of a search, in our DFT code, 27 runs (168 to 169 atoms): 120 to 2,076 s each on 4 vCPUs (AMD EPYC, Intel Xeon).", "single points in HSE06, DD-PBE0, HISS, with the search for lower states, in our DFT code, 2 runs (169 atoms): 49 to 53 s each on one H100.", "HSE06 relaxation and single point, in our DFT code, 2 runs (169 atoms): 25 to 37 s each on one H100.", "r²SCAN saddle search and single point, in our DFT code (169 atoms): 383 s on 8 vCPUs (AMD EPYC).", "single points in r²SCAN, HSE06, DD-PBE0, HISS, with the search for lower states, in our DFT code (168 atoms): 120 s on one H200.", "single points in HSE06, with the search for lower states, in our DFT code (168 atoms): 39 s on one H200."]}